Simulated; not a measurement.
{"formula": "Sc4RuGa3", "space_group": "Pmm2", "property": "relaxed structure and formation energy", "method": {"name": "r²SCAN", "program": "dft", "known_error": "On alloys and other crystals with few anions or none in our tests, it missed measured formation enthalpies by 0.05 eV per atom and volumes by 1.5% on average. Its competing phases and elements may have used any of our builds. Put on one zero, their energies agreed within 0.13 meV per atom in nine of ten, but about one magnetic run in fifty ended in another state."}, "notes": ["A learned potential took the relaxation's first steps, and DFT finished it. No distortion of lower symmetry was looked for, except any that an order of spins or orbitals brings, so the crystal may be unstable against one.", "The hull is built from a list of measured and predicted phases of these elements, in the same method. Most of those were relaxed by a learned potential and then loosely by DFT, which in a few left the potential's cell as it was.", "In our tests the cohesive energies of 22 transition metals missed by 0.4 eV per atom on average, and a compound carries its elements' errors in proportion.", "The states at the Fermi level are averaged over about 0.1 eV.", "A label such as Sc1 counts that element's sites, in the structure's order.", "The formation energy is relative to hcp Sc (ferromagnetic in r²SCAN, unlike the real metal; the moments lower that metal by about 40 meV per Sc atom), hcp Ru and α-Ga."], "structure": {"cell": {"a": 3.465, "b": 4.221, "c": 10.377}, "sites": [["Sc", "1a", 0, 0, 0], ["Sc", "1b", 0, 0.5, 0.3241], ["Sc", "1c", 0.5, 0, 0.5329], ["Sc", "1d", 0.5, 0.5, 0.8103], ["Ru", "1a", 0, 0, 0.743], ["Ga", "1b", 0, 0.5, 0.5916], ["Ga", "1c", 0.5, 0, 0.244], ["Ga", "1d", 0.5, 0.5, 0.093]], "relaxed_in": "r²SCAN", "before_relaxation": {"source": "a calculated one from the Alexandria database", "space_group": "Pmm2", "cell": {"a": 3.438, "b": 4.275, "c": 10.44}, "sites": [["Sc", "1a", 0, 0, 0], ["Sc", "1b", 0, 0.5, 0.3267], ["Sc", "1c", 0.5, 0, 0.5327], ["Sc", "1d", 0.5, 0.5, 0.8127], ["Ru", "1a", 0, 0, 0.744], ["Ga", "1b", 0, 0.5, 0.5928], ["Ga", "1c", 0.5, 0, 0.2455], ["Ga", "1d", 0.5, 0.5, 0.0932]]}}, "values": {"formation_energy_eV_per_atom": -0.618, "energy_above_hull_meV_per_atom": 79, "cohesive_energy_eV_per_atom": 4.48, "band_gap_eV": 0.0, "states_at_fermi_level_per_eV_per_atom": 0.66, "unenhanced_sommerfeld_coefficient_mJ_per_K2_per_mol_of_atoms": 1.57, "density_g_per_cm3": 5.36, "volume_Å3_per_atom": 18.97, "magnetic_order": "none", "dimensions_of_bonding": 3, "is_polar": true, "nearest_neighbours_Å": {"Ga–Ga": 2.63, "Ru–Ga": 2.63, "Sc–Ru": 2.67, "Sc–Ga": 2.78}, "neighbours": {"Sc1": "1 Ru at 2.67 Å, 6 Ga (4 at 2.90 and 2 at 3.07 Å) and 6 Sc (4 at 3.37 and 2 at 3.47 Å)", "Sc2": "7 Ga (1 at 2.78, 4 at 2.85 and 2 at 2.96 Å) and 6 Sc (2 at 3.47 and 4 at 3.49 Å)", "Sc3": "2 Ru at 2.79 Å, 5 Ga (4 at 2.80 and 1 at 3.00 Å) and 8 Sc (2 at 3.47, 4 at 3.49 and 2 at 3.57 Å)", "Sc4": "4 Ru at 2.82 Å, 3 Ga (2 at 2.85 and 1 at 2.93 Å) and 8 Sc (4 at 3.37, 2 at 3.47 and 2 at 3.57 Å)", "Ru": "2 Ga at 2.63 Å and 7 Sc (1 at 2.67, 2 at 2.79 and 4 at 2.82 Å)", "Ga1": "2 Ru at 2.63 Å and 7 Sc (1 at 2.78, 4 at 2.80 and 2 at 2.85 Å)", "Ga2 and Ga3": "2 Ga at 2.63 Å and 7 Sc at 2.85 to 3.07 Å"}, "shortest_distances_of_other_pairs_Å": {"Ru–Ru": 3.47}, "lowest_mixture_of_other_formulas": [{"formula": "Sc3RuGa2", "space_group": "P4/mmm", "share_of_atoms": 0.75, "formation_energy_eV_per_atom": -0.701, "structure_is_from": "OQMD"}, {"formula": "ScGa", "space_group": "Cmcm", "share_of_atoms": 0.25, "formation_energy_eV_per_atom": -0.683, "structure_is_from": "the Materials Project"}], "energy_above_that_mixture_meV_per_atom": 79}, "notes_on_the_results": {"notes": ["Another structure of this formula, one from Alexandria in space group P4/mmm, lies 68 meV per atom below the crystal. That structure has a formation energy of −0.686 eV per atom and 18.1 Å³ per atom, and is listed with 8 atoms in its primitive cell. On its own mesh of k-points, that structure's gap is zero in r²SCAN.", "No lower state came from starting with parallel or opposed spins."]}, "run_times": {"relaxation_and_ground_state": ["The learned potential PET-MAD, first guess at the structure, which DFT may not use (8 atoms): 9 s on 4 vCPUs (AMD EPYC).", "r²SCAN single point, 13 runs (8 atoms): from 13 s (210 k-points, light settings) to 43 s (560 k-points) on 4 vCPUs (Intel Xeon), summing to 7.1 min.", "r²SCAN relaxation (8 atoms, 252 k-points, 6 steps): 13 s on 16 vCPUs (Intel Xeon).", "r²SCAN single point with band energies (8 atoms, 294 k-points, bands at 270 k-points): 7 s on 16 vCPUs (AMD EPYC).", "Together these used 34 vCPU-minutes."]}}